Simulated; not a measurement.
{"formula": "Y2MgAg3", "space_group": "P-3m1", "property": "orbital make-up of the electronic states", "method": {"name": "r²SCAN, with Löwdin's projections of the states", "program": "our DFT code", "known_error": "In our tests on 61 crystals, our DFT code and VASP agreed within 0.05 eV on a centre and 1 point on a share nine times in ten, but another choice of orbitals often changes a share by 10 to 60% of itself, and typically moves a centre by 0.1 eV, or by 0.3 for an early metal's d and 0.7 for a metal's p."}, "notes": ["Our DFT code projects the states on free atoms' orbitals, made orthogonal by Löwdin's method, and our own script averages over energy, so counts and shares are approximate.", "A shell's centre is the mean energy of the middle 80% of its filled states, over all its element's atoms, and its marks are the means around their 10% and 90% points. Its count includes its share of the bonds, so a formally empty shell has one too.", "Energies are from the Fermi level, and states are counted down to −12 eV, or −17 for Y 4d. A shell may have gaps between its marks, so its centre is a mean and needn't be a level. Weight in a distant band can pull a mark far out, and the centre too.", "Densities of states are of both spins, and are converged to about 5%, except beside narrow peaks and in dips. Those at the Fermi level are averaged over about 0.1 eV, so beside a steep edge they take in its tail.", "The rest of the states lies in shells that aren't named, such as most elements' outer s, or in no orbital, as between the atoms. Most metals' empty p shells aren't projected on, so their neighbours' counts and shares take in part of that weight.", "The d shell of Y is wide enough to take in part of the neighbours' states, so its weight in the filled states and at the Fermi level can be too high."], "values": {"filled_shells": {"Y 4d": {"electrons_per_atom": 2.3, "centre_eV": -1.94, "lower_mark_eV": -5.4, "upper_mark_eV": -0.2}, "Ag 4d": {"electrons_per_atom": 9.8, "centre_eV": -5.22, "lower_mark_eV": -5.7, "upper_mark_eV": -4.7}}, "states_at_the_fermi_level_per_eV_per_atom": 0.62, "mean_states_per_eV_per_atom_in_ranges_from_the_fermi_level": {"−1.5 to 0 eV": 0.47, "−0.3 to 0 eV": 0.59, "0 to 0.3 eV": 0.63, "0 to 1.5 eV": 0.55}, "shares_at_the_fermi_level_percent": {"Y 4d": 62, "Ag 4d": 5, "the rest": 34}, "states_at_the_fermi_level_per_eV_per_atom_of_its_element": {"Y 4d": 1.14, "Ag 4d": 0.057}}, "structure": {"cell": {"a": 4.997, "c": 12.26}, "sites": [["Y", "1a", 0, 0, 0], ["Y", "1b", 0, 0, 0.5], ["Y", "2d", "1/3", "2/3", 0.1785], ["Mg", "2d", "1/3", "2/3", 0.6643], ["Ag", "2c", 0, 0, 0.2537], ["Ag", "2d", "1/3", "2/3", 0.4242], ["Ag", "2d", "1/3", "2/3", 0.9163]], "relaxed_in": "r²SCAN", "starting_structure": "a calculated one from the Alexandria database"}, "ground_state": {"method": "r²SCAN", "program": "our DFT code", "energy_above_hull_meV_per_atom": 13, "magnetic_order": "none"}, "notes_on_the_results": {"notes": ["Within 1.5 eV of the Fermi level the density of states, per eV and atom and averaged over about 0.1 eV, is highest (0.79) at +0.65 eV. It stays above half of that from −0.97 to +0.88 eV. Within 1.5 eV of the Fermi level it is lowest (0.22) at +1.05 eV."]}, "run_times": {"this_property": ["Our DFT code, r²SCAN single point with density of states (12 atoms, 192 k-points, 1,350-point k-mesh for the density of states): 14 s on 16 vCPUs (AMD EPYC)."]}}